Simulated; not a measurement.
{"material": "amorphous Zr₀.₇Nb₀.₃O₂.₁₅ on SiGe₃", "family": "amorphous insulators on silicon, germanium and other cubic channels", "design": {"channel": "SiGe3", "host": "Zr", "guest": "Nb", "share": 0.3, "nitrogen": 0}, "what": "one cell of amorphous Zr₀.₇Nb₀.₃O₂.₁₅", "formula": "Nb10Zr23O71", "method": "Quenched from the melt with the learned potential PET-MAD, which also gave the vibrations, and relaxed with its cell in r²SCAN (our DFT code). The gap with vibrations is from one snapshot, so its difference from the gap at rest is noisy. A gap is at Γ. It passes over one filled level for every 20 anions, and up to as many empty ones that are spread over fewer than ten atoms. The optical permittivity is from r²SCAN in VASP.", "check_against_measurements": {"summary": "This method failed its check, against internal photoemission from one group on 12 channels and photoemission from seven groups on silicon. Between channels, a change in the insulator's conduction edge over the channel's valence edge was 0.68 eV off (root mean square), where 0.5 was allowed and predicting no change gives 0.70. A change of insulator was 0.69 eV off for electrons, against 0.64, and 0.87 for holes, against 0.92. Without silica, both were about twice as far off as predicting no change. Against internal photoemission, the conduction edges of insulators other than silica lay 0.5 eV too low on silicon, on average, and 0.5 eV too high on germanium. Barriers for holes were 0.7 eV too high on average, and Al₂O₃'s and HfO₂'s on silicon 0.9 to 2.3 eV too high. Nine of the alloy channels weren't compared, SiGe among them. The channel's gap, which the barrier for electrons subtracts, is unchecked, as are the density, the permittivity and the bonds.", "properties": {}}, "caveats": ["By our own rule, a cell is partly crystallised if its cations' strongest Bragg peak is over half a perfect crystal's. Glassy ones have 0.15 to 0.4 of it, and some lie between.", "The hybrid's gaps of these glasses can miss those of real films by about 2 eV either way. Silica's is 9.9 eV against a measured 8.9 (Afanas'ev and Stesmans, 2000)."], "quench_ps": 13.8, "partly_crystallised": false, "density_g_cm3": 4.641, "optical_permittivity_zz": 4.109, "gap_ev": {"r2scan": 3.943, "hse06": 5.005, "dielectric_dependent_pbe0": 5.713, "dielectric_dependent_pbe0_with_vibrations": 5.386}, "cations": {"Nb": {"anions_around": 5.6, "median_bond_angstrom": 1.975}, "Zr": {"anions_around": 6.348, "median_bond_angstrom": 2.116}}, "largest_force_left_ev_angstrom": 0.049, "structure_from_learned_potential": {"lattice_angstrom": [[11.476, 0.0, 0.0], [0.0, 11.476, 0.0], [0.0, 0.0, 11.476]], "sites_fractional": [["Nb", 0.8994, 0.9075, 0.0736], ["O", 0.4865, 0.2326, 0.7696], ["O", 0.5776, 0.1306, 0.5989], ["Nb", 0.1058, 0.5024, 0.4057], ["O", 0.942, 0.7545, 0.0416], ["O", 0.0712, 0.9267, 0.9471], ["O", 0.1167, 0.6636, 0.3491], ["O", 0.7236, 0.2504, 0.8022], ["O", 0.2116, 0.8164, 0.5336], ["O", 0.8924, 0.5054, 0.0144], ["O", 0.0283, 0.4761, 0.2224], ["O", 0.9028, 0.5318, 0.7945], ["O", 0.8377, 0.9996, 0.9444], ["O", 0.4633, 0.3736, 0.5817], ["Zr", 0.8978, 0.6641, 0.6741], ["Nb", 0.0234, 0.8801, 0.8003], ["O", 0.0109, 0.3774, 0.4472], ["O", 0.1989, 0.5011, 0.5378], ["Nb", 0.2697, 0.0482, 0.4603], ["Zr", 0.4011, 0.244, 0.2852], ["O", 0.3963, 0.8872, 0.7967], ["Nb", 0.3658, 0.2807, 0.8916], ["Zr", 0.3531, 0.9244, 0.197], ["O", 0.9842, 0.0218, 0.7343], ["O", 0.4388, 0.7671, 0.569], ["O", 0.6527, 0.5162, 0.4299], ["O", 0.1299, 0.4893, 0.974], ["Zr", 0.6532, 0.371, 0.3385], ["O", 0.8646, 0.8105, 0.7946], ["O", 0.2424, 0.2978, 0.9861], ["O", 0.6329, 0.0381, 0.8385], ["O", 0.3954, 0.9489, 0.3818], ["Zr", 0.0166, 0.6207, 0.9401], ["Zr", 0.5811, 0.6327, 0.5268], ["O", 0.244, 0.2495, 0.2083], ["Zr", 0.6067, 0.3114, 0.6588], ["O", 0.9981, 0.8967, 0.4076], ["O", 0.6826, 0.4326, 0.1682], ["Zr", 0.6181, 0.0598, 0.2255], ["Nb", 0.9195, 0.2482, 0.3801], ["O", 0.1327, 0.0631, 0.5401], ["Nb", 0.748, 0.1443, 0.9355], ["Zr", 0.7958, 0.413, 0.8767], ["Zr", 0.9652, 0.0011, 0.5606], ["O", 0.898, 0.1662, 0.5221], ["O", 0.2946, 0.6549, 0.7373], ["Zr", 0.2872, 0.5762, 0.93], ["O", 0.3601, 0.8656, 0.0327], ["O", 0.9862, 0.8246, 0.6142], ["Zr", 0.165, 0.3965, 0.1299], ["Zr", 0.2628, 0.9474, 0.9252], ["Zr", 0.5189, 0.9085, 0.4912], ["Zr", 0.7104, 0.8943, 0.7643], ["O", 0.4161, 0.5748, 0.4522], ["O", 0.5745, 0.207, 0.334], ["O", 0.2292, 0.0373, 0.0816], ["O", 0.1841, 0.703, 0.9595], ["O", 0.9958, 0.0025, 0.1592], ["O", 0.7894, 0.9844, 0.5984], ["O", 0.0442, 0.1712, 0.324], ["O", 0.6813, 0.4568, 0.7386], ["O", 0.3276, 0.5126, 0.102], ["O", 0.4781, 0.3294, 0.9973], ["O", 0.2348, 0.4617, 0.3057], ["O", 0.9836, 0.6223, 0.5209], ["O", 0.2154, 0.0193, 0.3012], ["O", 0.8326, 0.3787, 0.3105], ["Zr", 0.8526, 0.5058, 0.182], ["O", 0.541, 0.8986, 0.1964], ["O", 0.3296, 0.1956, 0.4388], ["O", 0.7062, 0.2973, 0.5087], ["O", 0.4675, 0.5894, 0.9371], ["O", 0.7891, 0.6579, 0.227], ["O", 0.4436, 0.0978, 0.1952], ["O", 0.604, 0.7645, 0.4067], ["O", 0.7912, 0.1518, 0.3217], ["O", 0.7652, 0.8986, 0.1661], ["O", 0.0434, 0.6989, 0.7853], ["O", 0.0534, 0.2486, 0.1041], ["O", 0.7217, 0.6844, 0.6441], ["O", 0.6684, 0.504, 0.9557], ["O", 0.3713, 0.9952, 0.5949], ["Nb", 0.0702, 0.7685, 0.4685], ["Zr", 0.5313, 0.4803, 0.08], ["O", 0.6428, 0.769, 0.861], ["O", 0.5776, 0.9144, 0.6579], ["O", 0.3269, 0.4213, 0.7988], ["O", 0.6616, 0.1358, 0.0697], ["Zr", 0.6021, 0.6084, 0.8219], ["O", 0.3288, 0.7557, 0.2556], ["Zr", 0.4787, 0.0545, 0.7387], ["Zr", 0.7176, 0.1146, 0.494], ["Zr", 0.3682, 0.5946, 0.2815], ["Nb", 0.1209, 0.1228, 0.1744], ["O", 0.4777, 0.4032, 0.2557], ["O", 0.186, 0.8886, 0.7572], ["O", 0.3414, 0.1033, 0.8655], ["O", 0.644, 0.9892, 0.392], ["Nb", 0.3175, 0.8034, 0.6763], ["O", 0.5307, 0.6304, 0.1922], ["O", 0.5008, 0.5843, 0.6802], ["Zr", 0.6466, 0.7572, 0.2366], ["Zr", 0.3546, 0.496, 0.6241], ["O", 0.841, 0.2681, 0.9794]]}, "structure_after_r2scan": {"lattice_angstrom": [[11.856, -0.17, -0.06], [-0.17, 10.997, -0.283], [-0.06, -0.283, 11.435]], "sites_fractional": [["Nb", 0.8914, 0.9045, 0.0712], ["O", 0.4816, 0.2226, 0.7657], ["O", 0.5835, 0.1073, 0.5891], ["Nb", 0.0942, 0.4978, 0.4125], ["O", 0.9354, 0.7469, 0.0384], ["O", 0.0745, 0.9085, 0.9439], ["O", 0.0855, 0.6581, 0.3349], ["O", 0.7221, 0.2526, 0.8048], ["O", 0.206, 0.8419, 0.506], ["O", 0.8955, 0.5065, 0.0173], ["O", 0.0131, 0.4159, 0.2437], ["O", 0.8964, 0.5314, 0.7961], ["O", 0.8445, 0.0075, 0.9478], ["O", 0.4729, 0.3716, 0.5837], ["Zr", 0.9034, 0.6624, 0.6717], ["Nb", 0.0325, 0.8911, 0.79], ["O", 0.004, 0.3724, 0.4723], ["O", 0.2019, 0.4817, 0.5255], ["Nb", 0.2659, 0.0529, 0.4673], ["Zr", 0.4019, 0.2403, 0.2937], ["O", 0.3923, 0.8689, 0.79], ["Nb", 0.37, 0.2645, 0.8907], ["Zr", 0.3601, 0.9178, 0.199], ["O", 0.9922, 0.0413, 0.7366], ["O", 0.4248, 0.7832, 0.5368], ["O", 0.639, 0.5271, 0.4436], ["O", 0.1236, 0.5111, 0.0127], ["Zr", 0.6568, 0.3743, 0.3532], ["O", 0.8747, 0.8169, 0.7864], ["O", 0.2514, 0.3333, 0.9736], ["O", 0.64, 0.0304, 0.8299], ["O", 0.4074, 0.9813, 0.3798], ["Zr", 0.0131, 0.6195, 0.9366], ["Zr", 0.5756, 0.6557, 0.5404], ["O", 0.2507, 0.2404, 0.2058], ["Zr", 0.6023, 0.3081, 0.664], ["O", 0.9847, 0.9049, 0.4024], ["O", 0.6824, 0.4214, 0.1778], ["Zr", 0.6119, 0.067, 0.2213], ["Nb", 0.9247, 0.2711, 0.356], ["O", 0.132, 0.0792, 0.5415], ["Nb", 0.7454, 0.1424, 0.9364], ["Zr", 0.7859, 0.4211, 0.8842], ["Zr", 0.966, 0.0182, 0.5617], ["O", 0.9017, 0.1678, 0.4924], ["O", 0.2751, 0.6549, 0.6815], ["Zr", 0.2911, 0.5418, 0.9433], ["O", 0.3844, 0.8492, 0.0369], ["O", 0.9915, 0.8311, 0.6071], ["Zr", 0.1646, 0.3856, 0.1365], ["Zr", 0.2662, 0.8882, 0.9309], ["Zr", 0.5244, 0.9371, 0.4903], ["Zr", 0.7189, 0.8801, 0.7445], ["O", 0.4141, 0.5673, 0.4604], ["O", 0.5665, 0.2065, 0.3464], ["O", 0.2312, 0.9976, 0.0858], ["O", 0.2178, 0.7027, 0.9324], ["O", 0.9986, 0.9858, 0.1601], ["O", 0.7943, 0.9936, 0.5995], ["O", 0.0381, 0.1766, 0.3007], ["O", 0.665, 0.4661, 0.751], ["O", 0.3367, 0.5037, 0.1139], ["O", 0.4793, 0.3173, 0.9983], ["O", 0.2214, 0.475, 0.2991], ["O", 0.9987, 0.6184, 0.5221], ["O", 0.2152, 0.0163, 0.3073], ["O", 0.8279, 0.4195, 0.3423], ["Zr", 0.8416, 0.5018, 0.1854], ["O", 0.5419, 0.8962, 0.1999], ["O", 0.3195, 0.2091, 0.4457], ["O", 0.7051, 0.3036, 0.523], ["O", 0.4613, 0.583, 0.9539], ["O", 0.7877, 0.6605, 0.2305], ["O", 0.445, 0.1012, 0.1836], ["O", 0.6061, 0.7782, 0.4161], ["O", 0.7774, 0.1913, 0.3113], ["O", 0.7621, 0.9013, 0.1618], ["O", 0.0429, 0.6967, 0.7825], ["O", 0.0787, 0.2213, 0.079], ["O", 0.7341, 0.7024, 0.6367], ["O", 0.6647, 0.5128, 0.9728], ["O", 0.3708, 0.0057, 0.602], ["Nb", 0.0631, 0.7785, 0.4545], ["Zr", 0.5327, 0.4764, 0.0922], ["O", 0.6582, 0.7701, 0.8661], ["O", 0.574, 0.8849, 0.6553], ["O", 0.336, 0.423, 0.7939], ["O", 0.6557, 0.1304, 0.0639], ["Zr", 0.5851, 0.6124, 0.8397], ["O", 0.3281, 0.7529, 0.2664], ["Zr", 0.4815, 0.0333, 0.7503], ["Zr", 0.7296, 0.1222, 0.4877], ["Zr", 0.3709, 0.5873, 0.2894], ["Nb", 0.1311, 0.1034, 0.1709], ["O", 0.4771, 0.4034, 0.263], ["O", 0.1871, 0.8915, 0.7455], ["O", 0.3506, 0.091, 0.8804], ["O", 0.6587, 0.9919, 0.3799], ["Nb", 0.3103, 0.8089, 0.6474], ["O", 0.5343, 0.632, 0.2039], ["O", 0.4918, 0.6069, 0.6892], ["Zr", 0.651, 0.7662, 0.2488], ["Zr", 0.3549, 0.4917, 0.6159], ["O", 0.826, 0.28, 0.9933]]}, "run_times": ["r²SCAN and HSE06 on the channel's crystal in our DFT code (8 atoms): 227 s on 16 vCPUs (AMD EPYC).", "melt, quench and vibrations of the glass with PET-MAD, 6 runs (104 atoms): 1,535 to 2,185 s each on 4 vCPUs (AMD EPYC).", "r²SCAN relaxation of the glass in our DFT code, 6 runs (104 atoms): 171 to 678 s each on 16 vCPUs (AMD EPYC, Intel Xeon).", "levels of the glass in our DFT code, once with HSE06 and twice with dielectric-dependent PBE0, 6 runs (104 atoms): 225 to 460 s each on 16 vCPUs (AMD EPYC, Intel Xeon).", "melt and quench of the insulator on the channel with PET-MAD, 10 runs (230 atoms): 650 to 1,394 s each on 16 vCPUs (AMD EPYC, Intel Xeon).", "r²SCAN relaxation of the stack in our DFT code, 10 runs (230 atoms): 234 to 613 s each on 16 vCPUs (AMD EPYC, Intel Xeon)."]}